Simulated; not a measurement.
{"material": "amorphous SiO₂/largely crystalline HfO₂ with an oxide layer of Lu, at 3.6×10¹⁴ cations/cm²", "family": "thinner and thicker dipole layers between amorphous silica and largely crystalline hafnia", "design": {"dopant": "Lu", "codopant": null, "share": 50, "cations": 4}, "added_cations_1e14_per_cm2": {"Lu": 3.63}, "method": "Learned potentials made this structure. NEP89 quenched the two films, and PET-MAD relaxed them, and then, with every mass set to 25 u, melted the middle of the stack at 5000 K, held it at 3200 K for 4.5 ps, cooled it to 1400 K in 9 ps and then to 100 K, and relaxed it. r²SCAN at 500 eV (PAW, Γ point, dipole correction) then relaxed it for up to 12 steps, towards 0.12 eV/Å. Atoms tagged 0 stayed where the potentials put them, and those tagged 2 moved as one body. The undoped stacks' and crystalline oxides' values were calculated beforehand in the DFT code, with the same PAW files. A threshold shift is the vacuum step of a blank, which is the same stack with a layer of HfO₂, less this stack's. The blank's layer has as many cations as this one. What HSE06 adds to the blank is taken from a blank with eight. No cell was tested for whether bonds still join the silica to the hafnia.", "check_against_measurements": "At this dose the method failed its check. With La, Al and Y, mean shifts from the blank were 0.165 V off, where predicting no shift gives 0.166, though the three came out in the measured order. From the stack with no layer, which wasn't the check's zero, they were 0.05 V off. The measured values were interpolated or scaled from other doses, and the other elements and quantities are unchecked at this one. No measured shift was compared for Lu.", "limits": "There is no silicon channel, gate metal or fixed charge, and the layer was put at the interface by hand. The potentials have no explicit long-range electrostatics. PET-MAD's energies favour large dipoles more than r²SCAN's do, so it probably exaggerates differences between layers. The slab's free faces can set its gap. The melt's height is fixed by an assumed volume for each oxide, which the added thickness mostly repeats.", "note": "This is one small glass. Its step scatters from glass to glass by 0.6 to 1.2 V, depending on the layer, so only the mean of many is a prediction. A state's shares are as the DFT code divides it among the atoms, and another division would give other shares.", "zero_of_the_shifts": "The blank only adds HfO₂ to HfO₂, which should shift nothing, yet its vacuum step lies 0.21 ± 0.05 V from that of the stack with no layer, for an unknown cause. So the zero of these shifts is unsure by about that much, and those from the blank were mostly more negative than the measured ones. This layer's mean shift is negative from the blank and positive from the stack with no layer, so the calculation doesn't show which way it moves a threshold.", "threshold_shift_of_all_cells_V": {"mean": -0.047, "standard_error": 0.087, "cells": 128, "mean_from_the_stack_with_no_layer": 0.166}, "r2SCAN": {"vacuum_step_hafnia_less_silica_eV": -1.325, "slab_gap_eV": 4.179, "highest_filled_state_shares": {"Si": 0.0, "O": 0.91, "Hf": 0.03, "Lu": 0.05}, "lowest_empty_state_shares": {"Si": 0.01, "O": 0.51, "Hf": 0.46, "Lu": 0.02}, "threshold_shift_V": -0.021, "largest_force_left_eV_per_angstrom": 0.113, "dopants": {"Lu": {"effective_coordination_number": 5.35, "oxygen_bond_angstrom": 2.217, "share_of_its_oxygens_on_Si": 0.5, "share_of_its_oxygens_on_Hf": 0.67}}, "Si_O_Si_bridges": 40, "oxygens_on_one_Si": 16, "O_O_bonds": 0}, "structure_from_the_learned_potentials": {"cell_angstrom": [10.5, 10.5, 28.0], "elements": "Si O Si O O Si Si O Si O O O O Si O Si O O O O Si O Si O O Si Si Si O O O O Si O O Si O O O Si O O O Si O Si O O O O O O O Si Si O O O O O O O Si Si Si O Si O O Si O O Hf Hf Hf Hf Hf O O O Hf Hf O Hf Hf O O O O O O Hf O O O O O O Hf Hf O Hf O O O O O O Hf O O O Hf O Hf O Hf Hf O O O O O Hf O Hf O O O O O Hf Hf O Hf Hf O O O O O O O O O O Lu O Lu Lu O O Lu O", "tags": "1111001010010000000001011110000101010010101000101011001100011111111100112221222221112211211212121111121211121212221211212212121212211221211121221111111111", "positions_angstrom": [[7.892, 5.183, 8.869], [2.71, 2.828, 11.899], [8.622, 0.871, 13.887], [0.401, 3.957, 17.13], [0.617, 8.298, 5.835], [5.634, 7.336, 8.515], [6.981, 4.762, 11.694], [6.863, 6.361, 8.965], [8.686, 9.815, 11.201], [8.092, 10.269, 7.911], [0.619, 5.64, 5.97], [5.154, 7.962, 9.901], [3.835, 1.949, 5.344], [0.667, 4.243, 6.8], [4.625, 6.351, 7.689], [8.202, 0.136, 6.316], [4.425, 3.103, 7.586], [7.179, 9.641, 5.504], [0.771, 4.534, 8.399], [8.822, 2.155, 8.545], [4.677, 1.736, 8.424], [7.823, 4.493, 10.348], [8.435, 2.931, 7.178], [2.22, 9.269, 10.024], [5.743, 5.866, 11.659], [1.096, 6.694, 12.048], [2.598, 1.612, 10.834], [1.352, 7.004, 6.43], [7.817, 1.752, 6.193], [5.42, 7.312, 5.343], [9.778, 3.491, 6.478], [7.666, 8.564, 11.334], [3.579, 0.453, 5.987], [5.348, 0.865, 13.188], [2.006, 3.444, 6.368], [2.653, 9.213, 11.6], [9.753, 10.49, 5.836], [1.272, 7.04, 8.064], [1.54, 8.261, 12.27], [5.799, 8.831, 5.909], [2.615, 0.348, 11.995], [2.869, 7.014, 5.882], [7.907, 5.28, 12.888], [7.788, 0.97, 8.959], [6.238, 1.427, 8.748], [0.658, 9.84, 6.332], [9.296, 5.966, 8.667], [2.009, 0.063, 5.778], [10.176, 6.614, 12.802], [0.725, 9.852, 7.941], [7.905, 0.543, 10.481], [4.094, 8.762, 12.107], [3.978, 0.544, 7.565], [3.627, 3.347, 6.19], [9.11, 5.941, 13.781], [10.069, 9.614, 10.34], [5.976, 8.555, 7.502], [4.214, 4.76, 5.591], [7.401, 4.099, 7.701], [2.235, 5.71, 12.538], [8.944, 10.36, 12.681], [3.888, 1.748, 9.856], [5.119, 7.086, 15.131], [0.398, 6.007, 8.976], [6.012, 2.344, 13.257], [6.092, 3.414, 11.983], [0.908, 10.11, 9.525], [4.583, 5.81, 14.379], [4.566, 9.791, 5.426], [4.319, 6.324, 6.086], [3.515, 0.301, 15.279], [0.743, 6.339, 10.487], [6.908, 4.307, 21.125], [9.495, 2.554, 22.224], [4.245, 9.556, 22.217], [10.372, 3.067, 15.381], [9.498, 9.554, 22.221], [8.348, 0.808, 22.649], [5.499, 6.055, 20.641], [2.777, 6.056, 20.836], [1.661, 4.307, 21.128], [0.148, 5.77, 18.503], [4.203, 7.543, 18.589], [10.109, 2.634, 18.639], [9.494, 6.053, 22.223], [5.539, 4.31, 22.6], [9.16, 6.622, 17.572], [1.712, 4.285, 19.07], [0.289, 7.809, 22.59], [1.936, 2.611, 15.561], [6.621, 4.353, 18.981], [1.662, 7.807, 21.12], [1.344, 9.53, 16.913], [8.347, 4.307, 22.652], [1.117, 7.859, 18.938], [0.288, 4.302, 22.598], [4.394, 4.726, 17.604], [1.207, 0.951, 18.7], [2.655, 7.942, 17.359], [2.557, 0.735, 16.972], [9.15, 0.821, 18.827], [6.91, 7.802, 21.122], [9.403, 4.333, 19.159], [2.774, 2.559, 20.84], [6.495, 0.656, 18.93], [3.721, 9.974, 17.928], [6.506, 9.354, 16.85], [0.25, 2.549, 20.642], [2.54, 4.106, 17.253], [8.029, 6.053, 20.83], [6.8, 7.751, 18.956], [5.496, 2.565, 20.64], [6.912, 0.807, 21.122], [2.774, 9.558, 20.829], [0.044, 9.728, 18.516], [5.538, 0.808, 22.589], [7.814, 0.627, 17.165], [5.468, 9.315, 18.589], [8.348, 7.8, 22.649], [9.119, 2.21, 16.728], [8.024, 2.559, 20.835], [3.098, 7.811, 22.647], [9.059, 9.354, 17.225], [4.245, 2.558, 22.226], [6.159, 6.683, 16.43], [1.659, 0.807, 21.122], [8.554, 7.07, 14.783], [3.098, 0.805, 22.648], [9.791, 4.694, 14.54], [0.247, 9.558, 20.636], [5.539, 7.807, 22.593], [5.835, 7.911, 11.766], [5.666, 6.022, 18.454], [3.098, 4.31, 22.657], [4.247, 6.057, 22.226], [8.0, 7.744, 16.532], [5.497, 9.553, 20.634], [6.144, 1.574, 16.543], [7.871, 0.055, 15.065], [1.866, 6.114, 17.083], [0.254, 6.052, 20.643], [3.403, 2.335, 17.822], [0.288, 0.802, 22.596], [8.021, 9.554, 20.84], [10.07, 1.494, 14.222], [7.597, 2.154, 13.599], [5.46, 2.655, 18.289], [1.291, 1.175, 9.931], [3.158, 1.692, 13.78], [4.029, 4.755, 12.708], [4.757, 3.1, 14.036], [5.895, 8.131, 14.081], [5.564, 10.174, 15.03], [3.955, 8.007, 15.811]]}, "structure_after_r2SCAN": {"cell_angstrom": [10.5, 10.5, 28.0], "elements": "Si O Si O O Si Si O Si O O O O Si O Si O O O O Si O Si O O Si Si Si O O O O Si O O Si O O O Si O O O Si O Si O O O O O O O Si Si O O O O O O O Si Si Si O Si O O Si O O Hf Hf Hf Hf Hf O O O Hf Hf O Hf Hf O O O O O O Hf O O O O O O Hf Hf O Hf O O O O O O Hf O O O Hf O Hf O Hf Hf O O O O O Hf O Hf O O O O O Hf Hf O Hf Hf O O O O O O O O O O Lu O Lu Lu O O Lu O", "tags": "1111001010010000000001011110000101010010101000101011001100011111111100112221222221112211211212121111121211121212221211212212121212211221211121221111111111", "positions_angstrom": [[7.913, 5.2, 8.832], [2.812, 2.624, 12.015], [8.874, 0.524, 13.848], [0.683, 3.462, 17.071], [0.617, 8.298, 5.835], [5.634, 7.336, 8.515], [7.184, 4.551, 11.675], [6.863, 6.361, 8.965], [8.714, 9.654, 11.087], [8.092, 10.269, 7.911], [0.619, 5.64, 5.97], [5.109, 7.863, 9.918], [3.835, 1.949, 5.344], [0.667, 4.243, 6.8], [4.625, 6.351, 7.689], [8.202, 0.136, 6.316], [4.425, 3.103, 7.586], [7.179, 9.641, 5.504], [0.771, 4.534, 8.399], [8.822, 2.155, 8.545], [4.677, 1.736, 8.424], [7.95, 4.443, 10.27], [8.435, 2.931, 7.178], [2.285, 9.141, 9.996], [5.912, 5.615, 11.658], [1.291, 6.535, 11.976], [2.66, 1.475, 10.878], [1.352, 7.004, 6.43], [7.817, 1.752, 6.193], [5.42, 7.312, 5.343], [9.778, 3.491, 6.478], [7.664, 8.424, 11.2], [3.579, 0.453, 5.987], [5.681, 0.528, 13.143], [2.006, 3.444, 6.368], [2.773, 9.032, 11.562], [9.753, 10.49, 5.836], [1.272, 7.04, 8.064], [1.625, 8.122, 12.243], [5.799, 8.831, 5.909], [2.791, 0.165, 11.955], [2.869, 7.014, 5.882], [8.166, 5.027, 12.836], [7.788, 0.97, 8.959], [6.238, 1.427, 8.748], [0.658, 9.84, 6.332], [9.296, 6.002, 8.58], [2.009, 0.063, 5.778], [10.556, 6.212, 12.952], [0.725, 9.852, 7.941], [7.971, 0.459, 10.454], [4.188, 8.57, 12.143], [3.978, 0.544, 7.565], [3.627, 3.347, 6.19], [9.382, 5.54, 13.798], [10.103, 9.439, 10.254], [5.976, 8.555, 7.502], [4.214, 4.76, 5.591], [7.401, 4.099, 7.701], [2.596, 5.644, 12.167], [9.054, 10.073, 12.582], [3.9, 1.737, 9.861], [5.357, 6.63, 15.076], [0.383, 6.008, 8.956], [6.31, 2.03, 13.214], [6.407, 3.13, 11.951], [0.96, 9.991, 9.53], [4.713, 5.393, 14.335], [4.566, 9.791, 5.426], [4.319, 6.324, 6.086], [3.835, -0.127, 15.236], [0.672, 6.304, 10.48], [7.246, 3.655, 21.069], [9.833, 1.902, 22.168], [4.583, 8.904, 22.16], [10.647, 2.619, 15.322], [9.835, 8.901, 22.165], [8.686, 0.155, 22.593], [5.837, 5.402, 20.584], [3.115, 5.404, 20.78], [1.999, 3.655, 21.071], [0.46, 5.161, 18.461], [4.532, 6.942, 18.573], [10.502, 2.058, 18.587], [9.832, 5.4, 22.167], [5.877, 3.657, 22.544], [9.475, 6.063, 17.614], [1.988, 3.577, 19.0], [0.626, 7.156, 22.534], [2.225, 2.258, 15.431], [6.923, 3.733, 18.917], [1.999, 7.155, 21.064], [1.66, 8.908, 16.885], [8.685, 3.655, 22.595], [1.449, 7.233, 18.914], [0.626, 3.65, 22.541], [4.687, 4.123, 17.547], [1.562, 0.3, 18.685], [2.962, 7.324, 17.362], [2.894, 0.081, 16.968], [9.514, 0.238, 18.786], [7.248, 7.149, 21.065], [9.724, 3.704, 19.134], [3.112, 1.906, 20.784], [6.838, 0.034, 18.884], [4.058, 9.394, 17.93], [6.815, 8.824, 16.775], [0.588, 1.897, 20.585], [2.835, 3.513, 17.15], [8.367, 5.4, 20.774], [7.145, 7.123, 18.837], [5.834, 1.912, 20.584], [7.25, 0.154, 21.066], [3.112, 8.905, 20.772], [0.356, 9.12, 18.476], [5.875, 0.156, 22.532], [8.174, 0.084, 17.129], [5.812, 8.705, 18.528], [8.686, 7.147, 22.593], [9.499, 1.637, 16.692], [8.362, 1.906, 20.779], [3.436, 7.158, 22.591], [9.358, 8.798, 17.179], [4.583, 1.906, 22.17], [6.399, 6.145, 16.345], [1.997, 0.154, 21.066], [8.822, 6.625, 14.84], [3.436, 0.153, 22.591], [9.965, 4.221, 14.515], [0.585, 8.906, 20.58], [5.877, 7.155, 22.536], [5.904, 7.681, 11.738], [5.954, 5.395, 18.386], [3.435, 3.658, 22.601], [4.584, 5.405, 22.17], [8.259, 7.179, 16.616], [5.835, 8.9, 20.577], [6.466, 1.026, 16.522], [8.181, -0.347, 15.018], [2.194, 5.516, 17.059], [0.592, 5.4, 20.587], [3.686, 1.741, 17.726], [0.626, 0.149, 22.539], [8.359, 8.902, 20.783], [10.359, 1.071, 14.138], [7.876, 1.845, 13.638], [5.736, 2.043, 18.26], [1.331, 1.042, 10.016], [3.465, 1.331, 13.784], [4.201, 4.436, 12.596], [5.039, 2.757, 13.971], [6.08, 7.695, 14.007], [5.905, 9.778, 14.982], [4.217, 7.522, 15.821]]}, "run_times": ["melt and quench of 2 cells with the learned potential PET-MAD, 64 runs (154 atoms): 1,735 to 4,875 s each on 4 vCPUs (AMD EPYC, Intel Xeon).", "r²SCAN relaxation, 128 runs (154 atoms): 93 to 988 s each on 16 vCPUs (AMD EPYC, Intel Xeon).", "HSE06 single point, 4 runs (154 atoms): 385 to 633 s each on 16 vCPUs (AMD EPYC, Intel Xeon)."]}